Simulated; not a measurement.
{"formula": "Mn6Sn2CN", "space_group": "P4/mmm", "property": "magnetocrystalline anisotropy and orbital moments", "method": {"name": "r²SCAN with spin–orbit coupling, in the projected form, by second variation, summed by tetrahedra, without the spins' canting", "program": "dft", "known_error": "On 20 ferromagnetic metals in our tests, given their measured structures and orders, it had the measured easy direction for 16 and the anisotropy constant within a factor of two for 10, but another order can reverse its sign. r²SCAN has no unique form for spins that can tilt. On 60 random magnets with small cells, in the DFT code but with smearing, older PAW data and coarser k-meshes, the spin–orbit part in its multicollinear form, which we trust less, differed from the projected form's by a median of 21%, and had the other sign for 6."}, "notes": ["The anisotropy is for 0 K, and includes the dipolar energy. We haven't tested the orbital moments against measurements.", "The remaining notes are on the crystal's structure and ground state.", "A non-collinear magnetic order, of which none was calculated, may be lower.", "r²SCAN can give a metal moments that are too large, or that the real one lacks, and can choose the wrong order.", "r²SCAN's large moments on Mn made several metals' volumes over 5% too large in our tests."], "caution": "The crystal's structure or ground state is in some doubt; see the notes after the results.", "structure": {"cell": {"a": 4.158, "c": 8.027}, "sites": [["Mn", "2e", 0, 0.5, 0.5], ["Mn", "2f", 0, 0.5, 0], ["Mn", "2g", 0, 0, 0.2496], ["Sn", "2h", 0.5, 0.5, 0.2469], ["C", "1a", 0, 0, 0], ["N", "1b", 0, 0, 0.5]], "relaxed_in": "r²SCAN", "starting_structure": "a calculated one, made by putting other elements into a structure from the Materials Project or the Crystallography Open Database and relaxing it with the learned potential PET-OMat"}, "values": {"anisotropy_constant_MJ_per_m3": 0.42, "anisotropy_energy_meV_per_magnetic_atom": 0.06, "easy_axis": "c", "direction_is_clear_of_the_k_point_error": true, "orbital_moments_μB": {"spins along c": {"Mn1": 0.008, "Mn2": 0.01, "Mn3": 0.029}, "spins along a": {"Mn1": 0.022, "Mn2": 0.019, "Mn3": 0.007}}}, "ground_state": {"method": "r²SCAN", "program": "dft", "energy_above_hull_meV_per_atom": 0, "magnetic_order": "antiferromagnetic"}, "notes_on_the_results": {"notes": ["In the calculated order, spins are opposed in half of the Mn2–Mn3 pairs at 2.89 Å and in half of the Mn1–Mn3 pairs at 2.89 Å. An element's sites are numbered as they come in the structure. The real crystal's pattern can be another.", "Spin–orbit coupling is added to the collinear state by second variation. In r²SCAN the spin moments within atomic spheres are Mn1 ±3.35, Mn2 ±3.19, Mn3 ±3.16 μB.", "The easy axis is c. Spins at right angles to it, along a, cost 0.060 meV per magnetic atom more, so K = 0.42 MJ/m³, to within about 0.02 from the k-points and how they are summed.", "In meV per magnetic atom, the energy along a less that along c is made of +0.0344 from spin–orbit coupling in second variation with smearing, +0.0008 from removing the smearing and +0.0252 from the dipolar fields between the atoms (without a sample's shape). Half the change in each element's spin–orbit energy is Mn −0.0247, Sn +0.0565, C +0.0000, N +0.0000. That splits what two elements cause together equally between them, and would add up to the first part if second order were exact.", "Orbital moments are means over a site's atoms, projected on orthogonalised (Löwdin) atomic orbitals, in second variation, and positive where parallel to the atom's spin.", "The dipolar part is summed over the spin density of the run without spin–orbit coupling. It leaves out each atom's field on itself, taking an atom to be all the points that lie nearest to it. With touching spheres as the atoms, it would be +0.0212 meV per magnetic atom, in place of +0.0252.", "In its projected form, r²SCAN sees the spin density only along the direction that is being tested, so a tilt of the spins away from that direction has no exchange field. Symmetry lets the spins cant when they lie along some of these directions. The projected form leaves out the energy of that canting, which can exceed the whole anisotropy, and reverse its sign.", "The finest k-mesh has 10,935 points. The directions' energies are summed on it by tetrahedra, which have no smearing but converge more slowly with the k-mesh. The density, the spin and orbital moments and the elements' shares have a Gaussian smearing of 0.1 eV. The PAW data and the cutoff, of 561 eV, are the defaults of the DFT code.", "The remaining notes are on the crystal's structure and ground state.", "In its magnetic order, a distortion shifts atoms by up to 0.09 Å, which is averaged out in the structure that is given."]}, "run_times": {"this_property": ["r²SCAN single point (10 atoms, 405 k-points, spin-polarised): 31 s on 8 vCPUs (Intel Xeon).", "NumPy and SciPy, dipolar sum over the spin density: 4 s on 8 vCPUs (Intel Xeon).", "r²SCAN single point with force-theorem magnetic anisotropy, continued from the converged state, 2 runs (10 atoms, 405 k-points, spin-polarised): 6.5 min (3,240-point k-mesh for the non-self-consistent bands) and 14 min (10,935-point k-mesh for the non-self-consistent bands) on 8 vCPUs (Intel Xeon).", "Together these used 2.7 vCPU-hours."]}}